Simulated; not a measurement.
{"formula": "CdS", "space_group": "P6_3mc", "property": "lattice thermal conductivity", "of": {"temperature_K": 600}, "method": {"name": "the phonons' Boltzmann equation with three-phonon, four-phonon and isotope scattering, and wave-like tunnelling between branches, on forces from r²SCAN+rVV10", "program": "The DFT code, phono3py 4.13 and FourPhonon 1.3, with our own scripts for the force constants", "known_error": "In our tests near 300 K, some in PBEsol, crystals that were too anharmonic for this method or had imaginary modes came out at 0.3 to 4 times the measured value."}, "notes": ["An element's sites are numbered in the order in which the structure lists them.", "Wavevectors q are in the reciprocal axes of the conventional cell.", "The remaining notes are on the crystal's structure and ground state.", "A crystal with this formula and space group has been made, but this one began from another, predicted structure, and needn't have the same arrangement of atoms.", "The gap in r²SCAN+rVV10 is typically 20 to 30% too narrow, by our tests."], "caution": "Some of these results are doubtful; see the notes after them.", "structure": {"cell": {"a": 4.139, "c": 20.245}, "sites": [["Cd", "2a", 0, 0, 0], ["Cd", "2b", "1/3", "2/3", 0.1665], ["Cd", "2b", "1/3", "2/3", 0.8332], ["S", "2a", 0, 0, 0.1252], ["S", "2b", "1/3", "2/3", 0.2917], ["S", "2b", "1/3", "2/3", 0.9584]], "relaxed_in": "r²SCAN+rVV10", "starting_structure": "a calculated one from the Alexandria database"}, "values": {"conductivity_W_per_m_K": null}, "ground_state": {"method": "r²SCAN+rVV10", "program": "dft", "energy_above_hull_meV_per_atom": 0, "magnetic_order": "none"}, "notes_on_the_results": {"notes": ["The conductivity isn't settled, since in displacements as large as thermal motion's at 600 K the cubic forces are 34.1% of the harmonic ones, and we trust force constants of the lattice at rest only up to 30%. Its phonons' widths are on average 2.7% of their frequencies. The fitted force constants give no imaginary phonon.", "The solution itself came to 3.44 W/(m K), as a mean over directions. That and the figures below may be far off, and count as no values. In our tests, crystals that were too anharmonic mostly came out at 0.4 to 0.9 times their measured conductivities, but CuI at 4 times. The force constants were fitted to the forces in 90 randomly displaced supercells, with Born charges found by perturbation theory with r²SCAN.", "By direction, the solution came to 3.37 W/(m K) in the plane of a and b, and 3.60 along c.", "The heat capacity is 1.62 MJ/(m³ K). In displacements as large as classical thermal motion's, the cubic forces are 34% of the harmonic ones. The strongest bonds set that figure, which says little of a loosely held atom. Over all the modes, most of which carry little heat, the phonons' widths are on average 2.7% of their frequencies, and would be 1.1% without four-phonon scattering. Four-phonon collisions make 48% of the scattering of those that carry the heat.", "Half of the heat is carried by phonons below 34 cm⁻¹, and nine tenths below 83, in a spectrum that reaches 301 and whose widest gap runs from 146 to 233. Half is carried by free paths of over 44 nm, in modes that hold 1.1% of the heat capacity. Half is carried by phonons that are faster than 1.8 km/s, and half by those that live longer than 20 ps. These medians follow whichever modes still carry the heat, so more scattering can raise them.", "By frequency, in steps of 20 cm⁻¹ from zero, the shares of the heat are 15, 41, 23, 11, 2 and 3%, with 5% above 120. By branch, counted from the lowest at each wavevector, the first 6 carry 11, 16, 12, 7, 9 and 6%, and the other 30 together 39%.", "These are the 8 modes with the largest shares of the heat on this mesh of 675 wavevectors, each with its number of equivalent wavevectors, its frequency, speed and lifetime, and their joint share: branch 5 at q = (0, 0, 1/3), ×2, 25 cm⁻¹, 4.5 km/s, 130 ps, 6.5%; branch 3 at q = (1/15, 0, 0), ×6, 26 cm⁻¹, 4.0 km/s, 55 ps, 6.1%; branch 2 at q = (1/15, 0, 1/3), ×12, 16 cm⁻¹, 2.5 km/s, 62 ps, 4.5%; branch 6 at q = (1/15, 0, 1/3), ×12, 34 cm⁻¹, 3.6 km/s, 26 ps, 4.2%; branch 1 at q = (1/15, 0, 1/3), ×12, 14 cm⁻¹, 1.6 km/s, 71 ps, 2.3%; branch 14 at q = (1/15, 0, 1/3), ×12, 51 cm⁻¹, 3.9 km/s, 17 ps, 2.2%; branch 1 at q = (1/15, 0, 0), ×6, 11 cm⁻¹, 1.7 km/s, 110 ps, 2.2%; branch 2 at q = (1/15, 0, 0), ×6, 11 cm⁻¹, 1.7 km/s, 100 ps, 2.1%. The modes nearest Γ also stand for the longer waves that the mesh misses, so their shares, and those of the lowest frequencies, depend on the mesh. The four-phonon rates are sampled at random, so the lifetime and share of a mode that is scattered mostly that way can be far off.", "It would be 127% higher without four-phonon scattering, 1% higher with one isotope of each element, and 1% lower by relaxation times, which treat every collision as resisting the flow. The rise without four-phonon scattering is more than those collisions' share suggests, partly since it rests on modes with little other scattering, which are sampled coarsely. Tunnelling between modes gives 7% of it, or 0.22 W/(m K), which is left out of the shares of the heat above. Our own correction for the longest sound waves, which phono3py's mesh samples poorly, gives 12% of the conductivity. In grains of 100 nm, whose walls scatter every phonon, it is 2.27 W/(m K), or 66% as much. Of the heat in those grains, tunnelling aside, half is carried below 48 cm⁻¹ and nine tenths below 110, and the lowest three branches carry 30%. With the bulk crystal's tunnelling, the conductivity within such a grain is 2.37 W/(m K) along a, 2.37 along b and 2.07 along c. Tunnelling isn't calculated again for the mean values without four-phonon scattering, with one isotope of each element and in grains, but is held at 0.22 W/(m K).", "By the fitted force constants, the lowest optical mode at Γ is 24 cm⁻¹, moving the atoms mostly perpendicular to c, with 80% of its kinetic energy on Cd (53% on Cd1 and 15% on Cd3) and 20% on S (13% on S3); and the lowest mode of the waves that double the cell, at A, is 13 cm⁻¹, moving the atoms mostly perpendicular to c, with 78% of its kinetic energy on Cd (26% on Cd1 and 26% on Cd3) and 22% on S. Under 40 cm⁻¹ the fit can be off by tens of cm⁻¹, and can hide a weak instability.", "A separate calculation of its harmonic spectrum, by frozen waves, found no imaginary mode at its own wavevectors."]}, "run_times": {"this_property": ["Drawing of randomly displaced supercells: 1 s on 4 vCPUs (Intel Xeon).", "r²SCAN+rVV10 single point, 94 runs: from 9 s (48 atoms, 4 k-points) to 56 s (60 atoms, 24 k-points) on 16 vCPUs (AMD EPYC), summing to 25 min.", "r²SCAN DFPT permittivity and Born charges with their ground state (12 atoms, 98 k-points, 200-point k-mesh for the density and further k-points of its own for the field's response): 51 s on 16 vCPUs (AMD EPYC).", "phono3py and FourPhonon, phonon Boltzmann transport with three-phonon scattering and randomly sampled four-phonon processes, after a fit of force constants to given forces (12 atoms, 675 three-phonon q-points): 1.9 min on 16 vCPUs (AMD EPYC).", "Together these used 7.4 vCPU-hours."]}}